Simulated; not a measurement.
{"formula": "C9H13Cl2NO2", "space_group": "P2_1", "property": "refractive index and optical absorption", "method": {"name": "r²SCAN+rVV10 by independent particles, moved to HSE06's gap, without excitons, local fields, phonons or spin–orbit coupling", "program": "dft", "known_error": "In our tests on three crystals of molecules or rare-gas atoms the refractive index was 6 to 9% too high, partly because their relaxed cells are denser than the measured ones."}, "notes": ["The onsets rest on HSE06's gap, which is too narrow in such crystals, and leave out excitons, which lower a real edge and so take back much of that error, or reverse it. In our two tests, that gap lay 0.3 and 0.4 eV above the measured edge of absorption.", "Coordinates of k are in the reciprocal axes of the conventional cell.", "The remaining notes are on the crystal's structure and ground state.", "In a crystal of molecules, the gap in r²SCAN+rVV10 was typically 35 to 45% narrower than by G₀W₀ in our tests."], "structure": {"cell": {"a": 5.832, "b": 10.449, "c": 8.443, "beta": 100.44}, "sites": [["C", "2a", 0.0626, 0, 0.1933], ["C", "2a", 0.1076, 0.8377, 0.4777], ["C", "2a", 0.1205, 0.3981, 0.7947], ["C", "2a", 0.1324, 0.3711, 0.6188], ["C", "2a", 0.297, 0.9576, 0.2891], ["C", "2a", 0.3372, 0.0008, 0.7444], ["C", "2a", 0.3841, 0.0192, 0.5698], ["C", "2a", 0.3873, 0.8655, 0.8209], ["C", "2a", 0.3978, 0.3021, 0.2139], ["H", "2a", 0.0125, 0.0917, 0.2406], ["H", "2a", 0.0734, 0.3105, 0.8525], ["H", "2a", 0.0796, 0.0153, 0.0681], ["H", "2a", 0.0974, 0.8252, 0.604], ["H", "2a", 0.1721, 0.7482, 0.435], ["H", "2a", 0.1986, 0.4556, 0.5649], ["H", "2a", 0.2516, 0.292, 0.6083], ["H", "2a", 0.2912, 0.4278, 0.86], ["H", "2a", 0.26, 0.3704, 0.224], ["H", "2a", 0.3364, 0.2319, 0.1206], ["H", "2a", 0.3483, 0.8663, 0.2421], ["H", "2a", 0.4342, 0.0273, 0.2855], ["H", "2a", 0.4441, 0.2522, 0.3298], ["O", "2a", 0.2578, 0.8194, 0.9019], ["O", "2a", 0.4886, 0.6068, 0.458], ["N", "2a", 0.2777, 0.9371, 0.458], ["Cl", "2a", 0.0453, 0.0493, 0.7454], ["Cl", "2a", 0.4704, 0.6021, 0.1222]], "relaxed_in": "r²SCAN+rVV10", "starting_structure": "a measured one from the Crystallography Open Database"}, "values": {"refractive_index_at_long_wavelengths": 1.67, "electronic_permittivity": 2.79, "refractive_index_at_589_nm": 1.69, "refractive_index_at_589_nm_by_polarisation": {"nearly perpendicular to the ab plane": 1.67, "along b": 1.69, "at 5° from a": 1.71}, "birefringence_at_long_wavelengths": 0.035, "birefringence_at_589_nm": 0.037, "abbe_number": 45, "onset_of_direct_absorption_at_1_per_μm_eV": 4.74, "onset_above_band_gap_eV": 0.04, "onset_of_direct_absorption_at_10_per_μm_eV": 5.54, "direct_absorption_at_589_nm_per_μm": 0, "efficiency_of_an_ideal_solar_cell_0.5_μm_thick_by_direct_absorption_percent": 0.0}, "ground_state": {"method": "r²SCAN+rVV10", "program": "dft", "energy_above_hull_meV_per_atom": 234, "magnetic_order": "none"}, "notes_on_the_results": {"notes": ["Every transition is moved up by 1.11 eV, which makes the least direct gap 4.70 eV, as in HSE06. That is also its band gap.", "The transition across r²SCAN+rVV10's least direct gap, at the zone-boundary point k = (0.5, 0, −0.5), is forbidden or nearly so: its Kane energy 2|p|²/m is under 0.01 eV. No transition at that point up to 3.0 eV higher has a mean Kane energy of 1 eV.", "Some polarisation reaches 1 per μm at 4.71 eV, and at 4.86 eV all of them do, a spread of 0.15 eV. The first polarisation lies along b and the last along a, 90° apart.", "Up to 12 eV, the mean ε₂, smoothed by 0.1 eV, has peaks of 1.7 at 5.7 eV, 1.1 at 6.6 eV, 1.3 at 7.6 eV and 1.9 at 8.2 eV."]}, "run_times": {"this_property": ["HSE06 single point with band energies (54 atoms, 12 k-points, bands at 6 k-points): 25 s on 16 vCPUs (AMD EPYC).", "r²SCAN+rVV10 single point with independent-particle optics (54 atoms, 36 k-points, 18-point k-mesh for the optics, 206 bands, k·p interpolation between the k-points): 54 s on 16 vCPUs (AMD EPYC).", "r²SCAN+rVV10 single point with independent-particle optics (54 atoms, 36 k-points, 1 k-point for the optics, 80 empty bands): 31 s on 16 vCPUs (AMD EPYC).", "Together these used 29 vCPU-minutes."]}}